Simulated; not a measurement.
{"formula": "RbLiCe2S4", "space_group": "Cmcm", "property": "orbital make-up of the electronic states", "method": {"name": "r²SCAN+rVV10, with Löwdin's projections of the states", "program": "our DFT code", "known_error": "In our tests on 61 crystals, our DFT code and VASP agreed within 0.05 eV on a centre and 1 point on a share nine times in ten, but another choice of orbitals often changes a share by 10 to 60% of itself, and typically moves a centre by 0.1 eV, or by 0.3 for an early metal's d and 0.7 for a metal's p."}, "notes": ["Our DFT code projects the states on free atoms' orbitals, made orthogonal by Löwdin's method, and our own script averages over energy, so counts and shares are approximate.", "The remaining notes are on the crystal's structure and ground state.", "r²SCAN leaves the 4f electron of trivalent Ce at the Fermi level, which can make an insulator a metal. A partly filled 4f shell has several states in r²SCAN, and a calculation can end in one that is up to 0.1 eV per atom above the lowest.", "Beside the open 4f shell of trivalent Ce, Eu or Yb, the gap in r²SCAN+rVV10 usually opens at the 4f levels, and was 4 to 8 times too narrow in our tests on five oxides.", "r²SCAN+rVV10 can choose the wrong magnetic order, or give one to a crystal that really has none."], "caution": "The crystal's structure or ground state is in some doubt; see the notes after the results.", "values": {"filled_shells": null, "shares_of_the_band_edges_percent": null}, "structure": {"cell": {"a": 4.199, "b": 13.987, "c": 14.279}, "sites": [["Rb", "4c", 0, 0.1064, 0.25], ["Li", "4c", 0, 0.8331, 0.25], ["Ce", "8f", 0, 0.3665, 0.0598], ["S", "4a", 0, 0, 0], ["S", "4c", 0, 0.4205, 0.25], ["S", "8f", 0, 0.2599, 0.6092]], "relaxed_in": "r²SCAN+rVV10", "starting_structure": "a calculated one from the Alexandria database"}, "ground_state": {"method": "r²SCAN+rVV10", "program": "our DFT code", "energy_above_hull_meV_per_atom": 0, "magnetic_order": "antiferromagnetic", "kind_of_order_is_decided_in_this_method": false}, "notes_on_the_results": {"notes": ["A run for this analysis departs from the ground state's: the energy differs by over 25 meV per atom. So one of the two isn't converged, or they are in different states. For that reason its figures, which follow, don't count as the crystal's values. Filled states per atom, of the shells that this analysis covers, with their centre, and in brackets their mean energies around the 10% and the 90% mark: Rb 4p, 6.0 electrons at −11.50 eV (−11.77 to −11.41); Ce 5d, 1.7 electrons at −4.49 eV (−12.69 to −2.81); Ce 4f, 0.7 electrons at −0.82 eV (−3.02 to 0.00); S 3p, 4.8 electrons at −3.18 eV (−4.15 to −2.37). Energies are from the valence-band top, and states are counted down to −12 eV, or −17 for Rb 4p, Ce 5d and S 3p. A shell may have gaps between its marks, and a little weight in a distant band can pull either one far out. The d shell of Ce is wide enough to take in part of its neighbours' states, so its count can be too high. The highest energy at which Rb 4p holds most of the states is −11.32 eV, and the next band begins 6.75 eV above that.", "A run for this analysis departs from the ground state's: the energy differs by over 25 meV per atom. So one of the two isn't converged, or they are in different states. For that reason its figures, which follow, don't count as the crystal's values. States within 0.3 eV of the valence-band top: 97% Ce 4f, 2% Ce 5d and 1% S 3p. The highest filled state itself is 98% Ce 4f, 1% Ce 5d and 1% S 3p. States within 0.3 eV of the conduction-band bottom: 92% Ce 4f, 5% Ce 5d and 2% S 3p. The lowest empty state itself is 78% Ce 5d, 6% Ce 4f, 5% S 3p and 11% in other orbitals. The analysis covers only Ce 5d, Ce 4f and S 3p, so any other shell, such as the s of Rb, Li and Ce, counts among the other orbitals, however large its part.", "The remaining notes are on the crystal's structure and ground state.", "The magnetic order is undecided, since the states that were compared may fill their orbitals differently."]}, "run_times": {"this_property": ["Our DFT code, r²SCAN+rVV10 single point with density of states, 2 runs (32 atoms, 208-point k-mesh for the density of states, spin-polarised): 5.7 min (90 k-points) and 6.2 min (63 k-points) on 16 vCPUs (Intel Xeon)."]}}